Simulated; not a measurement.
{"fragment": "CHOH", "formula": "CH2O", "covered_by": "O*, 7 in the cell, or 6.2 a nm²", "face": "Mo(110)", "about": "Part of a network of reactions for the thermal atomic layer deposition of Mo on itself. The slab was cut from the crystal at rev-vdW-DF2's lattice (a = 3.149 Å), and is 6.7 Å thick, with its lowest 50% of atoms held. In rev-vdW-DF2's tests of this slab with Cl, CO and an adatom, a finer k-mesh than the energies' moved an energy of adsorption by up to 0.03 eV (1.5%), a wider cell (where the site was the same) by 0.02 eV (0.8%), and more held layers by 0.02 eV (0.9%), where the percentages are of those energies' mean size. ", "method": "Plane-wave PAW DFT in our DFT code. rev-vdW-DF2 made the structures and vibrations, from starts that learned potentials proposed, and r²SCAN+rVV10, optB88-vdW and RPBE are single points on those structures. optB88-vdW is close kin to rev-vdW-DF2, so their agreement shows little. RPBE has no dispersion, so it binds large fragments too weakly, to the slab and to each other. A star marks what is adsorbed. Energies are electronic, with no zero-point energy unless they say so. PET-MAD ran with D3 dispersion. The slab is Mo64, with its lowest 32 atoms held, in a cell of 1.12 nm² by 22.5 Å, with a dipole correction. Its k-mesh is 2×2 shifted for structures and 3×3 for energies, which are extrapolated from a Gaussian smearing of 0.2 eV. Each energy had a search for lower electronic states. rev-vdW-DF2's also tested for a magnet, and the other methods have spin only where it found one. In a bond or a structure the slab's atoms are marked (s) and the layer's (l), and z is from the slab's highest atom under the layer alone. Atoms count as bonded within 1.22 times the sum of their covalent radii plus 0.1 Å, and hollows of different stacking aren't told apart. Wavenumbers are with the slab held still, so by the reduced mass the stretch of a bond to one of its atoms is too low, by up to about half where that atom is much the lighter. The layer is held still too, so the stretch of a heavy atom's bond to one of its light atoms can be several times too low. The layer's copies are spectators, and whatever the equation names is added to them. Every structure has that same count, which stay whole on the slab but are arranged anew, and its energy is taken against the layer alone, as its own search arranged it, which needn't be the lowest way. What is added can squeeze the spectators into the rest of a small cell, which can cost more than on a wide face at this coverage. Only a metal atom that is added, bare or in a complex, may bond to spectators, and not if one of its ligands is their like. Any other bond to one counts as another species, and so as another step. Whether such a layer would form, or last at a process's temperature, isn't tested here.", "the_layer_alone_in_rev-vdW-DF2": {"copies_by_their_bonds": {"O to 3 Mo": 7}}, "known_errors": ["Against 9 binding energies of H, O and small molecules on Ru, Rh and Ir, derived from measurements, the mean absolute error was 0.33 eV (29% of the mean size) in rev-vdW-DF2, 0.49 (43%) in r²SCAN+rVV10, 0.33 (29%) in optB88-vdW and 0.29 (25%) in RPBE. In rev-vdW-DF2, all of them were too strong. RPBE's error is mostly that of NH₃ and two alkanes, which it binds too weakly or not at all. In rev-vdW-DF2, 7 differences between them of over 0.2 eV (0.61 on average) were 25% off, and 100% had the right sign. So rev-vdW-DF2 missed our pass mark (0.2 eV and 25%, with differences under 50% off and 85% right in sign). Trends between faces are barely tested. No measured case had a halogen, a precursor or a large ligand, or was on Mo or a compound.", "That check is of clean faces. Among spectators only two values were checked, water's binding among O on Ru and CO's barrier to burning among O on Rh (with 0.44 of a layer, against the measured 0.5), and the mean absolute error was 0.18 eV (20% of the mean size) in rev-vdW-DF2, 0.33 (37%) in r²SCAN+rVV10, 0.18 (21%) in optB88-vdW and 0.27 (30%) in RPBE. These are too few for a pass.", "A lower arrangement may exist. A fragment that is no step's reactant has seldom had such a start.", "Of 161 random states and tops on covered faces, a search twice as long from another seed found one lower by over 0.1 eV for 29 (18%), by 1.12 eV at most, and only a higher one for 25. It found one for 1 of the 2 that had none.", "In 14 random cases with no spin in the narrower cells, VASP's r²SCAN+rVV10 gave the saddles' heights over their two ends within 0.008 eV of this program's on average (1.0% of their mean size), and 0.04 eV at worst."], "search": "The learned potential PET-MAD relaxed 72 starts, and then 32 changes to the lowest. Another learned potential relaxed the lowest again. DFT relaxed 5 of the proposed structures.", "reaction": "CH4(g) + H2O(g) → CHOH* + 2 H2(g)", "its_energy_eV": {"covered": {"rev-vdW-DF2": 1.2, "r²SCAN+rVV10": 1.25, "optB88-vdW": 1.22, "RPBE": 2.21, "range": "1.01 eV, 69% of their mean size (0.05 eV without RPBE)", "signs": "agree"}, "clean": {"rev-vdW-DF2": 0.97, "r²SCAN+rVV10": 1.02, "optB88-vdW": 0.99, "RPBE": 1.75}}, "rise_from_the_clean_face_eV": {"rev-vdW-DF2": 0.24, "r²SCAN+rVV10": 0.22, "optB88-vdW": 0.23, "RPBE": 0.46, "range": "0.24 eV, 83% of their mean size (0.02 eV without RPBE)", "signs": "agree"}, "in_rev-vdW-DF2": {"bonded": "C to 3 Mo; O to 2 Mo", "bonded_on_the_clean_face": "C to 3 Mo; H to 1 Mo; O to 1 Mo", "bonds_to_the_slab_Å": {"C1–Mo(s)": [2.15, 2.19, 2.63], "O3–Mo(s)": [2.25, 2.29]}, "own_bonds_Å": {"C1–H2": 1.1, "C1–O3": 1.52, "O3–H4": 0.98}, "bader_charge_e": -0.71, "bader_charges_e": {"C1": -0.28, "H2": 0.06, "O3": -1.08, "H4": 0.59}, "work_function_eV": {"the_layer_alone": 5.21, "with_it": 4.73}, "wavenumbers_cm-1": "233 245 324 359 498 503 622 695 1002 1207 2980 3463", "to_the_nearest_spectators_Å": ["O3–O(l) 2.60", "C1–O(l) 2.64", "O3–O(l) 2.79"], "structure_Å": "C1 0.00 0.00 1.50; H2 0.10 -0.45 2.50; O3 -0.47 1.43 1.68; H4 -0.24 1.89 2.52; Mo(s) -1.20 -0.63 -0.17; Mo(s) 1.56 -0.53 0.07; Mo(s) 0.91 1.95 -0.02; Mo(s) -2.01 1.97 0.07; O(l) -1.66 3.67 1.14; O(l) 1.25 -2.30 1.16; O(l) 1.18 3.62 1.19"}, "doubts": ["Some of these results are doubtful; see the notes after them."], "notes_on_the_results": {"doubts": ["In rev-vdW-DF2 1 of 5 starts of CHOH* on the clean face didn't stay as they were. The lowest of those became COH* + H*, 0.67 eV below the given state, which may be short-lived."]}, "run_times": ["a search for a fragment's layers with the learned potential PET-MAD (89 atoms): 1,288 s on 16 vCPUs (AMD EPYC).", "anneals by molecular dynamics, and relaxations with a learned potential, and not DFT (71 atoms): 128 s on one shared H100.", "relaxations with a learned potential, and not DFT, 2 runs (71 to 75 atoms): 1 to 2 s each on one shared H100.", "rev-vdW-DF2 relaxation of a slab in our DFT code, 10 runs (71 to 75 atoms): 40 to 208 s each on 16 vCPUs (AMD EPYC, Intel Xeon).", "rev-vdW-DF2 single point on a slab in our DFT code, with a search for lower electronic states, 3 runs (71 to 75 atoms): 17 to 923 s each on 16 vCPUs (AMD EPYC, Intel Xeon).", "a search for a fragment's poses with the learned potential PET-MAD (68 atoms): 107 s on 16 vCPUs (AMD EPYC).", "a search for a fragment's poses among spectators with the learned potential PET-MAD (75 atoms): 132 s on 16 vCPUs (AMD EPYC).", "r²SCAN+rVV10 single point on a slab in our DFT code, with a search for lower electronic states, 2 runs (71 to 75 atoms): 104 to 237 s each on 16 vCPUs (AMD EPYC).", "optB88-vdW single point on a slab in our DFT code, with a search for lower electronic states, 2 runs (71 to 75 atoms): 49 to 50 s each on 16 vCPUs (AMD EPYC).", "RPBE single point on a slab in our DFT code, with a search for lower electronic states, 2 runs (71 to 75 atoms): 34 to 73 s each on 16 vCPUs (AMD EPYC, Intel Xeon).", "rev-vdW-DF2 force constants of an adsorbate by finite differences in our DFT code (75 atoms): 1,109 s on 16 vCPUs (Intel Xeon)."]}